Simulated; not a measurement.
{"formula": "Cs2PuO3", "space_group": "Cmc2_1", "property": "effective masses", "method": {"name": "r²SCAN without spin–orbit coupling or phonons, as the bare bands' conductivity masses, averaged over each edge's carriers at 300 K", "program": "The DFT code and BoltzTraP2 26.3.1"}, "notes": ["A carrier's mass is the harmonic mean over directions.", "The distance to the next band is the least at one k-point, among the states within 0.1 eV of the edge.", "The masses are averaged over magnetic domains.", "A density-of-states mass is that of one band with both spins which would hold as many carriers.", "The moments are held in their order, which a real crystal may have lost at 300 K. Another order, even of nearly the same energy, can halve or double a heavy mass.", "Values are capped at 50 mₑ. A heavier mass is only rough, and the interpolation's noise can make it far too light.", "In reality an actinide's 5f bands are much changed by spin–orbit coupling and by correlation, which are left out, so the figures for any edge that is made of them are only a rough guide.", "Coordinates of k are in the reciprocal axes of the conventional cell.", "The remaining notes are on the crystal's structure and ground state.", "A partly filled 5f shell has several states in r²SCAN, and a calculation can end in one that is up to 0.1 eV per atom above the lowest, with another gap and another ranking of the magnetic orders.", "r²SCAN puts the filled 5f levels of plutonium too high and the empty ones too low, so the real gap may be much wider than r²SCAN's, as it was by 1.5 to 2 eV in our tests of three dioxides.", "r²SCAN can choose the wrong magnetic order, or give one to a crystal that really has none."], "caution": "Some of these results are doubtful; see the notes after them.", "values": {"electron_mass_mₑ": "over 50", "electron_masses_by_direction_mₑ": {"along c": 36, "along b": "over 50", "along a": "over 50"}, "electron_density_of_states_mass_mₑ": 23, "effective_density_of_conduction_states_at_300_K_per_cm3": 2.7e+21, "conduction_bottom_at": "zone-boundary point k = (0.5, 0.5, 0)", "distance_to_the_next_conduction_band_of_its_spin_eV": 0.19, "distance_to_the_conduction_bottom_of_the_other_spin_eV": 0.0, "hole_mass_mₑ": 4.8, "hole_masses_by_direction_mₑ": {"along c": 1.6, "along b": "over 50", "along a": "over 50"}, "hole_density_of_states_mass_mₑ": 11, "effective_density_of_valence_states_at_300_K_per_cm3": 8.9e+20, "valence_top_at": "zone-boundary point k = (1, 0, 0)", "distance_to_the_next_valence_band_of_its_spin_eV": 0.1, "distance_to_the_valence_top_of_the_other_spin_eV": 0.0}, "structure": {"cell": {"a": 11.579, "b": 7.613, "c": 6.507}, "sites": [["Cs", "8b", 0.164, 0.1388, 0], ["Pu", "4a", 0, 0.4172, 0.4637], ["O", "4a", 0, 0.1542, 0.4108], ["O", "8b", 0.1194, 0.4846, 0.7249]], "relaxed_in": "r²SCAN", "starting_structure": "a calculated one from the Alexandria database"}, "ground_state": {"method": "r²SCAN", "program": "dft", "energy_above_hull_meV_per_atom": 0, "magnetic_order": "ferrimagnetic"}, "notes_on_the_results": {"notes": ["Electrons, whose edge lies at the zone-boundary point k = (0.5, 0.5, 0): 35.7 mₑ along c, 110 along b and 320 along a, with a harmonic mean of 75. Their density-of-states mass, that of one band with both spins which would hold as many carriers as all their valleys do, is 22.5 mₑ. At the edge's own wavevector, the next band of its spin lies 0.26 eV higher. Among the states within 0.1 eV of the edge, that vertical distance falls to about 0.19 eV. The other spin's edge lies at about the same level.", "The valence band comes within 0.02 eV of its top at the zone-boundary point k = (0.5, 0.5, 0) too.", "Holes, whose edge lies at the zone-boundary point k = (1, 0, 0): 1.60 mₑ along c, 460 along b and 480 along a, with a harmonic mean of 4.77. Their band comes within 0.02 eV of that edge at the zone-boundary point k = (0.5, 0.5, 0), where the gap counts as direct. Their density-of-states mass, that of one band with both spins which would hold as many carriers as all their valleys do, is 10.8 mₑ. At the edge's own wavevector, the next band of its spin lies 0.17 eV lower. Among the states within 0.1 eV of the edge, that vertical distance falls to about 0.10 eV. The other spin's edge lies at about the same level.", "HSE06 puts a band edge in another valley, so the masses may differ from these.", "The gap of these bands, 1.36 eV, is well under HSE06's, 3.15, so their edges may be other states than the real ones, or have other shapes.", "The remaining notes are on the crystal's structure and ground state.", "The ground state's moments on plutonium are the spins alone, without the orbital moments that spin–orbit coupling brings. The real moments on plutonium, and their order, may be quite different, or they may vanish.", "Its opposed Pu moments are equal, as in an antiferromagnet, and it counts as ferrimagnetic only because the cell that was calculated lacks the symmetry that relates their sites in the structure that is given.", "A distortion to a lower symmetry strains the crystal by up to 0.5% and shifts atoms by up to 0.05 Å, which is averaged out in the structure that is given."], "on_the_method": {"known_error": "We have no test on magnets or on bands as narrow as its electrons' and holes', whose masses depend strongly on the functional, and whose real carriers often hop as small polarons."}}, "run_times": {"this_property": ["r²SCAN single point with band energies, 6 runs (12 atoms, 144 k-points, spin-polarised): from 2.1 min (bands at 1 k-point) to 4.8 min (bands at 320 k-points) on 16 vCPUs, summing to 19 min.", "BoltzTraP2, band interpolation and Boltzmann transport (12 atoms, 12 bands, 627 irreducible k-points): 12 s on 4 vCPUs (Intel Xeon).", "Together these used 5.1 vCPU-hours."]}}